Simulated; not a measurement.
{"formula": "Pd3Cu", "space_group": "Imm2", "property": "magnetic ground state among collinear orders", "method": {"name": "r²SCAN", "program": "dft", "known_error": "On metals with no moment on V to Ni or in an f shell in our tests, it told rightly whether a magnet has a net moment or is an antiferromagnet in 4 of 7, gave moments to 7 of 18 that have no magnetic order, and made weak magnets' moments several times too large. Its competing phases and elements may have used any of our builds. Put on one zero, their energies agreed within 0.13 meV per atom in nine of ten, but about one magnetic run in fifty ended in another state."}, "notes": ["The moments are spins alone, and a site's is that within a sphere whose radius is about 0.4 of its atom's shortest bond.", "A label such as Pd1 counts that element's sites, in the structure's order."], "caution": "Some of these results are doubtful; see the notes after them.", "values": {"magnetic_order": "ferromagnetic", "kind_of_order_is_decided_in_this_method": false, "net_moment_μB_per_formula_unit": 0.69, "magnetisation_T": 0.14, "site_moments_μB": {"Pd1": 0.23, "Pd2": 0.24}, "spin_polarisation_at_fermi_level_percent": -41, "list_of_orders": [{"order": "parallel spins", "energy_meV_per_magnetic_atom": 0}, {"order": "no moments", "energy_meV_per_magnetic_atom": 4.0}]}, "structure": {"cell": {"a": 2.73, "b": 8.89, "c": 4.687}, "sites": [["Pd", "2a", 0, 0, 0], ["Pd", "4d", 0, 0.2451, 0.3405], ["Cu", "2b", 0, 0.5, 0.0071]], "relaxed_in": "r²SCAN", "starting_structure": "a calculated one from the Alexandria database"}, "ground_state": {"method": "r²SCAN", "program": "dft", "energy_above_hull_meV_per_atom": 33}, "notes_on_the_results": {"notes": ["By their coarse meshes of k-points, the list's energies can be several meV off.", "The polarisation is averaged over about 0.1 eV, and is negative since it favours the minority spin.", "Another structure of this formula, one built by analogy with a form of Pd₃Au, in space group Pm-3m, lies 33 meV per atom below the crystal.", "The magnetic order is undecided, since the lowest states are too close to rank with confidence. One of them has no moments, and the values are for another. DFT often gives a metal weak moments that the real one lacks, so this one's may not be real.", "This is the lowest state found from seven collinear starts. The list's distances and energies, per Pd, are from rougher runs with fewer k-points, on the structure relaxed from parallel spins. With the two compared states relaxed and with the full k-points, the best other state lies 2.9 meV per Pd higher."]}}